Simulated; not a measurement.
{"formula": "MnSb2S4", "space_group": "C2/m", "property": "phonon spectrum", "method": {"name": "harmonic phonons by finite displacements in r²SCAN+rVV10", "program": "The DFT code for the forces and phonopy 4.13 for the interpolation, with our own scripts for the force constants and sums", "known_error": "In our tests of r²SCAN on magnetic insulators, mostly with a U, the highest optical frequency at Γ, without any longitudinal shift, was typically 1% from the measured one and at worst 35% (17 crystals), and the entropy, which lacks the spins' part, up to 22% too low (4)."}, "notes": ["The force constants are from frozen waves at 12 distinct wavevectors, on a superlattice that is at least 13 Å across.", "Its magnetic state has less symmetry than its space group, as has any distortion that comes with it, which can split modes, and where it makes two kinds of one named point, the softer is listed.", "The LO–TO splitting is from Born charges and ε∞ found by perturbation theory with PBEsol+U, on the crystal as relaxed in PBEsol+U, with a U of 3.9 eV on Mn, so the longitudinal modes and the highest frequency are less sure than the rest.", "The optical frequencies at Γ are without the shift of the longitudinal modes.", "The sums over the modes are given whether or not the crystal survives to each temperature, and leave out anharmonicity, thermal expansion and the spins' part.", "An instability between the calculated wavevectors could be missed, as could a weak one to a uniform strain.", "The Debye temperature is that of a Debye spectrum with the same mean frequency, and can lie far from the usual one, which rests on the sound waves.", "Wavevectors q are in the reciprocal axes of the conventional cell.", "The values leave out spin–orbit coupling.", "The remaining notes are on the crystal's structure and ground state.", "A non-collinear magnetic order, of which none was calculated, may be lower.", "Without a U, the gap in r²SCAN+rVV10 of a compound with moments on an open d shell can be several times too narrow.", "r²SCAN+rVV10 can choose the wrong magnetic order, or give one to a crystal that really has none."], "caution": "Some of these results are doubtful; see the notes after them.", "structure": {"cell": {"a": 12.557, "b": 3.802, "c": 15.062, "beta": 113.94}, "sites": [["Mn", "2a", 0, 0, 0], ["Mn", "2c", 0, 0, 0.5], ["Sb", "4i", 0.2312, 0, 0.3736], ["Sb", "4i", 0.3546, 0, 0.1306], ["S", "4i", 0.0069, 0, 0.1674], ["S", "4i", 0.1608, 0, 0.6724], ["S", "4i", 0.3441, 0, 0.9623], ["S", "4i", 0.3876, 0, 0.5412]], "relaxed_in": "r²SCAN+rVV10", "starting_structure": "a calculated one from the Materials Project"}, "values": {"has_imaginary_modes": null, "highest_frequency_cm-1": 336, "optical_frequencies_at_gamma_cm-1": [11, 29, 46, 50, 59, 74, 86, 87, 93, 95, 96, 96, 112, 140, 145, 152, 159, 160, 173, 178, 186, 189, 192, 212, 217, 218, 224, 227, 252, 261, 263, 270, 276, 283, 283, 295, 310, 317, 332], "highest_longitudinal_frequency_at_gamma_cm-1": 336, "frequencies_at_zone_boundary_cm-1": {"q = (0, 0, 1/2)": [7, 8, 22, 22, 28, 32, 46, 59, 81, 82, 87, 95, 96, 97, 106, 106, 140, 145, 154, 159, 160, 173, 177, 189, 189, 191, 212, 217, 219, 224, 227, 252, 261, 263, 276, 282, 283, 291, 303, 308, 329, 334], "q = (1, 0, 0)": [23, 38, 41, 45, 47, 52, 55, 56, 82, 84, 91, 93, 95, 100, 104, 110, 127, 141, 158, 166, 173, 179, 194, 195, 195, 206, 210, 213, 214, 221, 242, 253, 254, 260, 267, 271, 285, 300, 305, 309, 321, 328], "q = (1, 0, 1/2)": [28, 31, 41, 45, 49, 52, 55, 56, 82, 83, 89, 94, 95, 100, 105, 112, 130, 138, 158, 165, 175, 179, 194, 195, 197, 204, 212, 213, 214, 221, 242, 251, 254, 259, 265, 274, 295, 298, 300, 307, 322, 328], "q = (1/2, 1/2, 0)": [56, 58, 65, 68, 73, 74, 84, 87, 87, 93, 95, 97, 122, 127, 129, 133, 148, 148, 156, 157, 170, 181, 181, 190, 195, 215, 222, 224, 238, 241, 244, 247, 250, 252, 256, 256, 258, 270, 299, 302, 307, 312], "q = (1/2, 1/2, 1/2)": [57, 58, 65, 67, 74, 76, 82, 84, 91, 91, 95, 98, 122, 126, 130, 132, 148, 150, 153, 160, 169, 181, 182, 191, 195, 214, 223, 224, 240, 240, 244, 245, 252, 253, 254, 255, 258, 271, 298, 302, 308, 312]}, "dispersion_cm-1": {"(ζ, 0, 0)": {"ζ = 0": [0, 0, 0, 11, 30, 46, 53, 59, 74, 86, 87, 94, 95, 96, 98, 112, 140, 152, 155, 159, 169, 173, 178, 189, 192, 209, 212, 217, 224, 226, 227, 252, 263, 264, 276, 278, 283, 295, 299, 310, 321, 333], "ζ = 1/2*": [20, 22, 26, 28, 41, 46, 48, 58, 71, 75, 88, 93, 96, 100, 107, 109, 137, 149, 159, 164, 167, 183, 189, 194, 199, 200, 211, 217, 219, 221, 230, 255, 258, 264, 267, 272, 290, 295, 301, 310, 322, 331], "ζ = 1": [23, 38, 41, 45, 47, 52, 55, 56, 82, 84, 91, 93, 95, 100, 104, 110, 127, 141, 158, 166, 173, 179, 194, 195, 195, 206, 210, 213, 214, 221, 242, 253, 254, 260, 267, 271, 285, 300, 305, 309, 321, 328]}, "(0, ζ, 0)": {"ζ = 0": [0, 0, 0, 13, 29, 46, 50, 59, 74, 86, 91, 93, 96, 96, 103, 112, 145, 150, 152, 160, 173, 178, 186, 189, 192, 212, 217, 218, 221, 227, 252, 261, 263, 270, 276, 279, 283, 283, 295, 310, 317, 332], "ζ = 1/2*": [56, 59, 65, 67, 73, 76, 80, 82, 89, 91, 101, 104, 106, 109, 137, 143, 150, 150, 154, 161, 168, 170, 195, 197, 202, 214, 215, 231, 232, 237, 241, 243, 247, 254, 255, 259, 262, 270, 297, 304, 306, 313], "ζ = 1": [23, 38, 41, 45, 47, 52, 55, 56, 82, 84, 91, 93, 95, 100, 104, 110, 127, 141, 158, 166, 173, 179, 194, 195, 195, 206, 210, 213, 214, 221, 242, 253, 254, 260, 267, 271, 285, 300, 305, 309, 321, 328]}, "(0, 0, ζ)": {"ζ = 0": [0, 0, 0, 11, 33, 46, 50, 59, 74, 86, 87, 93, 95, 96, 104, 112, 140, 146, 152, 159, 160, 173, 178, 186, 189, 193, 212, 217, 219, 224, 227, 252, 261, 263, 276, 283, 283, 295, 297, 310, 329, 335], "ζ = 1/4*": [4, 10, 11, 15, 30, 44, 46, 59, 76, 85, 87, 94, 95, 98, 103, 110, 140, 145, 153, 159, 160, 173, 177, 188, 189, 192, 212, 217, 219, 224, 227, 252, 261, 263, 276, 283, 283, 292, 301, 309, 329, 335], "ζ = 1/2": [7, 8, 22, 22, 28, 32, 46, 59, 81, 82, 87, 95, 96, 97, 106, 106, 140, 145, 154, 159, 160, 173, 177, 189, 189, 191, 212, 217, 219, 224, 227, 252, 261, 263, 276, 282, 283, 291, 303, 308, 329, 334]}}, "density_of_states": {"bin_width_cm-1": 20, "percent_of_modes": [1, 2, 7, 9, 11, 5, 4, 8, 5, 6, 8, 6, 11, 7, 4, 6, 2]}, "mean_frequency_cm-1": 172, "mean_frequency_by_element_cm-1": {"Mn": 136, "Sb": 107, "S": 214}, "debye_temperature_of_the_mean_frequency_K": 330, "widest_gap_cm-1": 0, "zero_point_energy_meV_per_atom": 32.0, "vibrational_free_energy_meV_per_atom": {"50 K": 31, "100 K": 27, "200 K": 7, "298 K": -24, "600 K": -161, "1000 K": -402}, "vibrational_entropy_J_per_K_mol_atoms": {"50 K": 4.6, "100 K": 12.5, "200 K": 25.5, "298 K": 34.5, "600 K": 51.3, "1000 K": 63.9}, "isochoric_heat_capacity_J_per_K_mol_atoms": {"50 K": 7.6, "100 K": 15.4, "200 K": 21.5, "298 K": 23.3, "600 K": 24.5, "1000 K": 24.8}, "isochoric_specific_heat_at_298_K_J_per_g_K": 0.382, "mean_on_site_force_constant_N_per_m": {"Mn": 72, "Sb": 119, "S": 96}, "rms_displacement_along_one_axis_at_298_K_Å": null, "rms_displacement_along_one_axis_at_0_K_Å": null, "rms_displacement_by_axis_at_298_K_Å": null}, "ground_state": {"method": "r²SCAN+rVV10", "program": "dft", "energy_above_hull_meV_per_atom": 2, "magnetic_order": "antiferromagnetic"}, "notes_on_the_results": {"notes": ["No mode is imaginary at the wavevectors that were calculated. Between them the interpolation dips to 8i cm⁻¹ in a few modes, which is probably its own error.", "The mode of 7 cm⁻¹ at q = (0, 0, 1/2) is within the calculation's noise of zero, and so might be imaginary.", "The zone's boundary is listed only where a wave doubles the cell. The softest mode there has 60% of its kinetic energy on Sb, 28% on S and 12% on Mn, and moves the atoms mostly along b.", "The spectrum has no gap wider than 6 cm⁻¹.", "The displacements are unsettled and may be far off, and the sums at 50 to 200 K are less sure than the rest, since they rest on the longest waves, which the interpolation makes too soft.", "The forces are those of its calculated antiferromagnetic order at 0 K.", "The dispersion's lines are in the reciprocal axes of the conventional cell, and run from Γ up to the wave that doubles the primitive cell. A point with * is interpolated, which is least sure for the lowest branches, and can make a real mode imaginary. At ζ = 0 the longitudinal modes have their shift for that direction. The moments make some equivalent directions unlike. Each line is only one of those, and its indices don't say which. Here the interpolation may well make the lowest modes too soft."]}, "run_times": {"this_property": ["r²SCAN+rVV10 single point, 209 runs (spin-polarised): from 45 s (28 atoms, 48 k-points) to 3.9 min (56 atoms, 24 k-points) on 16 vCPUs (AMD EPYC), summing to 6.3 h.", "r²SCAN+rVV10 single point, 84 runs (56 atoms, 24 k-points, spin-polarised): 86 s to 5.0 min each on 16 vCPUs, summing to 3.7 h.", "PBEsol+U single point (28 atoms, 18 k-points, spin-polarised): 12 s on 16 vCPUs (AMD EPYC).", "PBEsol+U relaxation, 2 runs (28 atoms, spin-polarised): 28 s (18 k-points, 9 steps) and 34 s (72 k-points, 2 steps) on 16 vCPUs (AMD EPYC).", "PBEsol+U single point with band energies, 4 runs (28 atoms, 72 k-points, spin-polarised): from 39 s (bands at 15 k-points) to 76 s (bands at 98 k-points) on 16 vCPUs, summing to 3.8 min.", "PBEsol+U DFPT permittivity and Born charges with their ground state (28 atoms, 40 k-points, 256-point k-mesh for the field's response in a reduced basis, spin-polarised): 23 min on 32 vCPUs (Intel Xeon).", "phonopy, phonon spectrum and thermal properties from given force constants (14 atoms): 5 s on 4 vCPUs (AMD EPYC).", "phonopy, phonon density of states from given force constants (14 atoms): 2 s on 4 vCPUs (AMD EPYC).", "phonopy, phonon dispersion from given force constants (14 atoms): 2 s on 4 vCPUs (AMD EPYC).", "Together these used 172 vCPU-hours."]}}